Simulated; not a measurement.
{"formula": "VRuAs", "space_group": "F-43m", "property": "effective masses", "method": {"name": "r²SCAN without spin–orbit coupling or phonons, as the bare bands' conductivity masses, averaged over each edge's carriers at 300 K", "program": "The DFT code and BoltzTraP2 26.3.1", "known_error": "We have no test on the edges of a gap that may lie between d levels, whose masses depend strongly on the functional."}, "notes": ["The distance to the next band is the least at one k-point, among the states within 0.1 eV of the edge.", "Spin–orbit coupling splits a degenerate valence top, and in our tests on nine cubic crystals made the holes' density-of-states mass 1.8 times lighter.", "Coordinates of k are in the reciprocal axes of the conventional cell."], "caution": "Some of these results are doubtful; see the notes after them.", "structure": {"cell": {"a": 5.75}, "sites": [["V", "4a", 0, 0, 0], ["Ru", "4c", 0.25, 0.25, 0.25], ["As", "4b", 0.5, 0.5, 0.5]], "relaxed_in": "r²SCAN", "starting_structure": "a calculated one from the Open Quantum Materials Database"}, "values": {"electron_mass_mₑ": 0.54, "electron_density_of_states_mass_mₑ": 1.1, "effective_density_of_conduction_states_at_300_K_per_cm3": 2.8e+19, "conduction_bottom_at": "X", "distance_to_the_next_conduction_band_eV": 1.01, "hole_mass_mₑ": 0.78, "hole_density_of_states_mass_mₑ": 3.1, "effective_density_of_valence_states_at_300_K_per_cm3": 1.4e+20, "valence_top_at": "L", "distance_to_the_next_valence_band_eV": 0.0}, "ground_state": {"method": "r²SCAN", "program": "dft", "energy_above_hull_meV_per_atom": 0, "magnetic_order": "none"}, "notes_on_the_results": {"notes": ["Two bands meet at the valence top.", "HSE06 puts the conduction bottom near k = (0.61, 0.61, 0), so the electrons' masses may differ from these.", "The gap of these bands, 0.44 eV, is well under HSE06's with spin–orbit coupling, 1.15, but HSE06 can overstate the gaps of such compounds, so either may be the nearer.", "The remaining notes are on the crystal's structure and ground state.", "Learned potentials relaxed some other structures of this formula and put them higher, and DFT didn't calculate them, so one may still be lower.", "In r²SCAN, a gap as narrow as this crystal's is often half the real one, or less."]}, "run_times": {"this_property": ["r²SCAN single point with band energies, 6 runs (3 atoms, 8×8×8 k-mesh): from 6 s (bands at 47 k-points) to 9 s (bands at 320 k-points) on 4 vCPUs (AMD EPYC), summing to 44 s.", "BoltzTraP2, band interpolation and Boltzmann transport (3 atoms, 4 bands, 430 irreducible k-points): 35 s on 4 vCPUs (AMD EPYC).", "Together these used 5.3 vCPU-minutes."]}}